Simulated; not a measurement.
{"material": "amorphous SiO₂/largely crystalline HfO₂ with an oxide layer of Cs", "family": "dipole layers between amorphous silica and largely crystalline hafnia", "design": {"dopant": "Cs", "codopant": null, "share": 50}, "added_cations_1e14_per_cm2": {"Cs": 7.26}, "method": "Learned potentials made this structure. NEP89 quenched the two films, and PET-MAD relaxed them, and then, with every mass set to 25 u, melted the middle of the stack at 5000 K, held it at 3200 K for 4.5 ps, cooled it to 1400 K in 9 ps and then to 100 K, and relaxed it. r²SCAN at 500 eV (PAW, Γ point, dipole correction) then relaxed it for up to 12 steps, towards 0.12 eV/Å. Atoms tagged 0 stayed where the potentials put them, and those tagged 2 moved as one body. The undoped stacks' and crystalline oxides' values were calculated beforehand in the DFT code, with the same PAW files. A threshold shift is the vacuum step of a blank, which is the same stack with a layer of HfO₂, less this stack's.", "check_against_measurements": "This method missed its check: for six elements, differences between mean shifts were 0.32 V off, where 0.25 was allowed and predicting no change gives 0.44. That supports a large change's direction, and not its size. The other quantities are unchecked. No measured shift was compared for Cs.", "limits": "There is no silicon channel, gate metal or fixed charge, and the layer was put at the interface by hand. The potentials have no explicit long-range electrostatics. PET-MAD's energies favour large dipoles more than r²SCAN's do, so it probably exaggerates differences between layers. The slab's free faces can set its gap. The melt's height is fixed by an assumed volume for each oxide, which the added thickness mostly repeats.", "note": "This is one small glass. Its step scatters from glass to glass by 0.6 to 1.2 V, depending on the layer, so only the mean of many is a prediction. A state's shares are as the DFT code divides it among the atoms, and another division would give other shares.", "zero_of_the_shifts": "The blank only adds HfO₂ to HfO₂, which should shift nothing, yet its vacuum step lies 0.26 ± 0.05 V from that of the stack with no layer, for an unknown cause. So the zero of these shifts is unsure by about that much, and those from the blank were mostly more negative than the measured ones.", "threshold_shift_of_all_cells_V": {"mean": -2.41, "standard_error": 0.131, "cells": 118, "mean_from_the_stack_with_no_layer": -2.133}, "r2SCAN": {"vacuum_step_hafnia_less_silica_eV": 2.315, "slab_gap_eV": 1.632, "highest_filled_state_shares": {"O": 0.94, "Si": 0.0, "Hf": 0.05, "Cs": 0.01}, "lowest_empty_state_shares": {"O": 0.65, "Si": 0.33, "Hf": 0.0, "Cs": 0.02}, "threshold_shift_V": -3.703, "largest_force_left_eV_per_angstrom": 0.305, "dopants": {"Cs": {"effective_coordination_number": 3.96, "oxygen_bond_angstrom": 2.935, "share_of_its_oxygens_on_Si": 0.39, "share_of_its_oxygens_on_Hf": 0.61}}, "Si_O_Si_bridges": 47, "oxygens_on_one_Si": 2, "O_O_bonds": 0}, "structure_from_the_learned_potentials": {"cell_angstrom": [10.5, 10.5, 30.0], "elements": "O O O Si O O Si Si O O O O O O Si O O Si Si O O O Si O O Si Si Si Si O O O Si Si O O O O O O O O O Si O Si O O O O O O Si Si Si O Si O Si O Si O O Si O Si Si O O O O O O O Hf O O O Hf O O O Hf O O O O Hf Hf Hf O Hf Hf Hf O Hf Hf O Hf O Hf Hf O O O Hf Hf O O O O O Hf O O O Hf O O O Hf Hf O Hf O Hf Hf O O O O O O O O O Hf O O O O O O O Cs O O Cs Cs O Cs Cs Cs O Cs Cs", "tags": "001010111011001110000110000011110101011110001100110011000111111100001100212122211211121222112121112111212212211112122212222121111112221122221212111111111111", "positions_angstrom": [[1.993, 1.491, 8.609], [4.124, 2.274, 7.212], [2.194, 8.863, 11.796], [9.264, 4.665, 5.688], [8.821, 10.098, 10.346], [5.684, 2.677, 5.181], [5.559, 0.05, 9.02], [3.72, 3.859, 10.976], [6.953, 0.991, 9.305], [8.797, 4.752, 7.242], [7.404, 8.42, 11.854], [0.959, 5.715, 9.415], [2.145, 7.383, 7.672], [10.11, 0.345, 8.364], [6.412, 5.192, 10.405], [10.062, 8.865, 12.2], [3.505, 3.558, 9.427], [0.971, 0.713, 7.602], [4.201, 2.12, 5.606], [4.209, 0.537, 5.244], [8.827, 8.846, 5.698], [3.763, 2.507, 11.859], [8.463, 0.274, 8.926], [0.707, 1.694, 6.319], [6.186, 9.282, 5.677], [2.077, 8.446, 6.44], [9.853, 7.606, 6.007], [4.667, 9.713, 6.065], [4.662, 1.152, 11.62], [3.237, 8.5, 14.202], [7.753, 4.856, 11.271], [6.626, 4.598, 8.915], [0.854, 7.152, 8.637], [8.854, 3.694, 11.018], [7.365, 2.613, 7.312], [5.13, 4.597, 11.195], [4.688, 10.034, 7.654], [4.761, 8.127, 11.99], [0.756, 6.597, 11.904], [0.668, 8.242, 9.831], [3.943, 0.052, 12.55], [10.065, 7.369, 7.634], [2.804, 2.816, 5.033], [7.881, 3.848, 8.229], [4.511, 0.836, 10.02], [7.546, 1.595, 12.949], [1.689, 9.894, 7.044], [1.978, 3.761, 7.31], [10.373, 4.194, 11.33], [6.205, 6.749, 10.265], [3.549, 8.567, 5.764], [7.71, 10.076, 7.701], [3.556, 8.953, 12.755], [1.008, 5.292, 10.977], [2.926, 2.761, 8.179], [8.186, 3.61, 5.015], [1.425, 3.113, 5.925], [5.89, 9.18, 9.804], [8.601, 9.497, 11.833], [8.325, 0.127, 12.941], [6.032, 8.154, 11.012], [8.608, 2.439, 11.968], [6.178, 1.398, 12.06], [0.81, 8.157, 11.441], [9.304, 6.249, 5.271], [7.235, 2.443, 5.689], [7.643, 9.903, 6.09], [7.726, 0.898, 5.399], [8.812, 3.258, 9.446], [2.433, 4.702, 11.48], [0.268, 4.088, 5.354], [0.856, 7.983, 5.456], [8.309, 4.847, 24.933], [9.468, 8.305, 21.27], [1.765, 3.094, 24.557], [6.706, 3.614, 18.927], [8.307, 1.348, 24.928], [0.293, 10.095, 23.171], [9.68, 8.344, 23.458], [4.276, 1.354, 21.39], [9.846, 10.198, 19.357], [0.291, 3.096, 23.17], [5.678, 8.329, 19.748], [0.597, 8.281, 17.574], [9.345, 4.885, 21.267], [3.016, 10.102, 22.974], [4.303, 9.77, 19.17], [1.766, 10.095, 24.559], [1.766, 6.594, 24.552], [7.016, 6.594, 24.56], [4.158, 6.818, 19.409], [3.006, 2.898, 20.875], [4.432, 8.347, 23.455], [3.26, 10.152, 20.799], [3.06, 8.347, 24.925], [8.187, 10.109, 20.74], [7.956, 6.519, 20.848], [4.271, 8.379, 21.408], [7.012, 3.094, 24.557], [1.214, 1.93, 17.928], [7.791, 3.14, 20.677], [10.45, 4.887, 19.445], [0.617, 1.346, 24.985], [0.84, 4.779, 17.607], [3.06, 4.844, 24.923], [9.679, 1.345, 23.458], [0.2, 1.561, 19.635], [5.868, 8.349, 24.985], [5.542, 3.094, 23.167], [4.178, 4.92, 17.478], [9.514, 1.365, 21.357], [1.235, 6.324, 20.011], [2.463, 3.585, 17.548], [3.018, 6.596, 22.969], [3.85, 3.07, 19.114], [5.544, 6.597, 23.171], [4.427, 1.344, 23.457], [0.619, 4.848, 24.983], [6.93, 8.317, 21.275], [8.267, 10.095, 22.974], [7.015, 10.095, 24.557], [9.678, 4.845, 23.458], [8.31, 8.345, 24.931], [5.219, 4.891, 19.242], [0.619, 8.342, 24.984], [2.913, 6.804, 20.89], [0.195, 8.206, 19.454], [2.637, 3.134, 15.707], [9.276, 6.594, 19.204], [1.875, 1.089, 20.606], [6.729, 4.881, 21.108], [8.266, 6.595, 22.975], [0.294, 6.594, 23.163], [5.867, 4.845, 24.982], [7.073, 1.294, 20.624], [1.885, 8.668, 20.488], [4.431, 4.845, 23.453], [5.866, 1.344, 24.984], [3.013, 3.091, 22.97], [3.058, 1.347, 24.933], [3.884, 4.846, 21.154], [8.264, 3.099, 22.973], [1.229, 3.524, 20.237], [5.546, 10.096, 23.164], [5.084, 4.172, 14.823], [7.16, 9.494, 19.03], [7.331, 2.218, 14.351], [8.275, 8.041, 16.848], [9.09, 3.08, 16.429], [6.6, 6.603, 19.151], [1.598, 0.319, 15.715], [3.403, 7.871, 17.005], [0.99, 1.213, 11.481], [9.317, 3.09, 19.238], [5.803, 1.239, 17.817], [1.171, 6.009, 15.004]]}, "structure_after_r2SCAN": {"cell_angstrom": [10.5, 10.5, 30.0], "elements": "O O O Si O O Si Si O O O O O O Si O O Si Si O O O Si O O Si Si Si Si O O O Si Si O O O O O O O O O Si O Si O O O O O O Si Si Si O Si O Si O Si O O Si O Si Si O O O O O O O Hf O O O Hf O O O Hf O O O O Hf Hf Hf O Hf Hf Hf O Hf Hf O Hf O Hf Hf O O O Hf Hf O O O O O Hf O O O Hf O O O Hf Hf O Hf O Hf Hf O O O O O O O O O Hf O O O O O O O Cs O O Cs Cs O Cs Cs Cs O Cs Cs", "tags": "001010111011001110000110000011110101011110001100110011000111111100001100212122211211121222112121112111212212211112122212222121111112221122221212111111111111", "positions_angstrom": [[1.993, 1.491, 8.609], [4.124, 2.274, 7.212], [2.182, 8.981, 11.82], [9.264, 4.665, 5.688], [8.825, 10.006, 10.334], [5.684, 2.677, 5.181], [5.598, 0.007, 9.042], [3.731, 3.806, 10.973], [6.989, 0.96, 9.324], [8.797, 4.752, 7.242], [7.372, 8.448, 11.883], [0.965, 5.716, 9.404], [2.145, 7.383, 7.672], [10.11, 0.345, 8.364], [6.444, 5.135, 10.442], [10.051, 8.804, 12.215], [3.545, 3.537, 9.412], [0.971, 0.713, 7.602], [4.201, 2.12, 5.606], [4.209, 0.537, 5.244], [8.827, 8.846, 5.698], [3.762, 2.455, 11.854], [8.495, 0.225, 8.948], [0.707, 1.694, 6.319], [6.186, 9.282, 5.677], [2.077, 8.446, 6.44], [9.853, 7.606, 6.007], [4.667, 9.713, 6.065], [4.709, 1.12, 11.673], [3.266, 8.397, 14.172], [7.779, 4.748, 11.278], [6.63, 4.586, 8.921], [0.854, 7.152, 8.637], [8.926, 3.636, 10.99], [7.365, 2.613, 7.312], [5.143, 4.543, 11.19], [4.688, 10.034, 7.654], [4.714, 8.123, 11.892], [0.861, 6.626, 11.886], [0.694, 8.244, 9.824], [4.05, 0.02, 12.637], [10.065, 7.369, 7.634], [2.804, 2.816, 5.033], [7.881, 3.848, 8.229], [4.581, 0.758, 10.08], [7.649, 1.606, 12.931], [1.689, 9.894, 7.044], [1.978, 3.761, 7.31], [10.399, 4.225, 11.324], [6.275, 6.695, 10.34], [3.549, 8.567, 5.764], [7.71, 10.076, 7.701], [3.559, 8.943, 12.749], [1.049, 5.308, 10.978], [2.926, 2.761, 8.179], [8.186, 3.61, 5.015], [1.425, 3.113, 5.925], [5.957, 9.09, 9.719], [8.619, 9.479, 11.846], [8.341, 0.109, 12.948], [6.042, 8.133, 11.0], [8.714, 2.341, 11.879], [6.216, 1.458, 12.118], [0.846, 8.204, 11.444], [9.304, 6.249, 5.271], [7.235, 2.443, 5.689], [7.643, 9.903, 6.09], [7.726, 0.898, 5.399], [8.852, 3.26, 9.403], [2.458, 4.671, 11.459], [0.268, 4.088, 5.354], [0.856, 7.983, 5.456], [8.673, 4.557, 24.965], [9.829, 8.016, 21.279], [2.129, 2.804, 24.589], [7.016, 3.317, 18.977], [8.671, 1.058, 24.961], [0.657, 9.806, 23.204], [10.044, 8.055, 23.49], [4.62, 1.064, 21.399], [10.224, 9.892, 19.353], [0.655, 2.807, 23.202], [6.017, 8.03, 19.779], [0.941, 7.857, 17.625], [9.68, 4.582, 21.302], [3.38, 9.812, 23.006], [4.61, 9.438, 19.178], [2.13, 9.806, 24.591], [2.13, 6.304, 24.585], [7.38, 6.305, 24.593], [4.478, 6.508, 19.413], [3.344, 2.596, 20.918], [4.796, 8.057, 23.487], [3.608, 9.857, 20.845], [3.424, 8.057, 24.957], [8.542, 9.823, 20.776], [8.297, 6.214, 20.893], [4.635, 8.077, 21.426], [7.376, 2.805, 24.59], [1.62, 1.671, 17.982], [8.142, 2.846, 20.753], [10.817, 4.57, 19.533], [0.981, 1.056, 25.017], [1.184, 4.491, 17.661], [3.424, 4.555, 24.956], [10.043, 1.056, 23.49], [0.536, 1.282, 19.68], [6.232, 8.059, 25.018], [5.906, 2.804, 23.199], [4.566, 4.613, 17.419], [9.871, 1.068, 21.369], [1.568, 6.017, 20.105], [2.777, 3.298, 17.503], [3.382, 6.307, 23.001], [4.136, 2.844, 19.121], [5.908, 6.307, 23.203], [4.791, 1.055, 23.49], [0.983, 4.558, 25.015], [7.291, 8.029, 21.288], [8.631, 9.806, 23.006], [7.379, 9.806, 24.59], [10.042, 4.556, 23.49], [8.674, 8.056, 24.963], [5.514, 4.589, 19.278], [0.983, 8.053, 25.016], [3.27, 6.51, 20.937], [0.551, 7.874, 19.539], [2.852, 2.934, 15.613], [9.615, 6.265, 19.237], [2.228, 0.778, 20.601], [7.065, 4.605, 21.125], [8.63, 6.306, 23.007], [0.658, 6.305, 23.196], [6.232, 4.555, 25.014], [7.428, 1.001, 20.679], [2.239, 8.359, 20.528], [4.795, 4.555, 23.485], [6.23, 1.055, 25.016], [3.377, 2.801, 23.002], [3.422, 1.057, 24.965], [4.239, 4.548, 21.169], [8.628, 2.809, 23.006], [1.53, 3.196, 20.347], [5.91, 9.807, 23.197], [5.189, 4.073, 14.68], [7.493, 9.219, 19.052], [7.57, 2.298, 14.316], [8.522, 7.79, 16.994], [8.613, 3.623, 16.772], [6.936, 6.324, 19.132], [1.5, -0.369, 16.262], [3.938, 7.474, 16.938], [1.222, 1.877, 13.454], [9.642, 2.803, 19.266], [6.067, 0.943, 17.884], [1.155, 6.082, 15.298]]}, "run_times": ["melt and quench of 2 cells with the learned potential PET-MAD, 64 runs (156 atoms): 2,062 to 5,764 s each on 4 vCPUs (AMD EPYC, Intel Xeon).", "r²SCAN relaxation, 125 runs (156 atoms): 145 to 1,074 s each on 16 vCPUs (AMD EPYC, Intel Xeon).", "HSE06 single point, 4 runs (156 atoms): 440 to 993 s each on 16 vCPUs (AMD EPYC, Intel Xeon)."]}